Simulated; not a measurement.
{"formula": "InNbO4", "space_group": "C2/m", "property": "surface energy and band edges", "of": {"face": "(1 1 0)", "termination": "O, with O at 0.47 Å and In at 0.67 Å beneath it as cut"}, "method": {"name": "r²SCAN on a slab, with HSE06 for the band edges that are marked so", "program": "dft", "known_error": "In our tests on ten faces, ionisation energies were on average 0.4 eV off in HSE06 and 0.8 in r²SCAN, and up to 1.1 and 1.7 too low (MgO), and seven faces' affinities 0.3 and 0.4 eV off on average, and up to 0.9 and 1.2; the surface energy is untested."}, "notes": ["The band edges are the crystal's own, and leave out the face's states in the gap.", "The cut breaks 4.3 In–O (2.09 Å) and 4.3 Nb–O (2.00 Å) bonds per nm², for the two new faces together.", "The slab is bare and stoichiometric. A learned potential (PET-OMat) chose its cut and starting positions, from which r²SCAN relaxed it, with its middle held. A reconstruction may have been missed.", "The remaining notes are on the crystal's structure and ground state.", "In a wide-gap oxide of Ti, V, Nb, Ta, Mo or W, the gap in r²SCAN is typically 0 to 15% below the measured edge of absorption, by our tests."], "caution": "The crystal's structure or ground state is in some doubt; see the notes after the results.", "structure": {"cell": {"a": 13.252, "b": 3.89, "c": 6.967, "beta": 107.35}, "sites": [["In", "4i", 0.1942, 0, 0.2986], ["Nb", "4i", 0.0985, 0, 0.7177], ["O", "4i", 0.0502, 0, 0.3695], ["O", "4i", 0.1312, 0, 0.9877], ["O", "4i", 0.2468, 0, 0.6472], ["O", "4i", 0.3731, 0, 0.3051]], "relaxed_in": "r²SCAN", "starting_structure": "a calculated one from the Open Quantum Materials Database", "slab": {"atoms": 60, "thickness_A": 18.6, "surface_cell": {"a": 6.91, "b": 6.97, "gamma": 106.6}}}, "values": {"surface_energy_J_per_m2": 0.82, "ionisation_energy_eV": 7.34, "electron_affinity_eV": 3.35, "ionisation_energy_hse06_eV": 8.06, "electron_affinity_hse06_eV": 3.01, "gap_at_face_eV": 3.65, "filled_surface_states_above_valence_top_eV": 0.34, "tensile_surface_stress_averaged_over_directions_N_per_m": 2.1, "outer_atoms_move_out_from_slab_middle_A": {"O": -0.15}}, "ground_state": {"method": "r²SCAN", "program": "dft", "energy_above_hull_meV_per_atom": 45, "magnetic_order": "none"}, "notes_on_the_results": {"notes": ["The remaining notes are on the crystal's structure and ground state.", "The crystal lies 45 meV per atom above another structure of this formula, a measured one (COD 1524100) in space group P2/c."]}, "run_times": {"this_property": ["The learned potential PET-OMat, first guess at the structure, which DFT may not use (12 atoms): 8 s on 4 vCPUs (AMD EPYC).", "The learned potential PET-OMat, screening and relaxations of candidate slabs, 3 runs (at most 128 atoms): from 44 s (1 face) to 5.4 min (15 faces) on 16 vCPUs, summing to 7.4 min.", "r²SCAN relaxation in a fixed cell, 6 runs (cell with vacuum): from 16 s (36 atoms, 9 k-points, 6 steps) to 76 s (108 atoms, 6 k-points, 8 steps) on 16 vCPUs, summing to 3.9 min.", "r²SCAN single point, 7 runs: from 15 s (12 atoms, 63 k-points) to 56 s (72 atoms, 2 k-points, cell with vacuum) on 4 vCPUs (Intel Xeon), summing to 4.1 min.", "r²SCAN single point, 5 runs (cell with vacuum): from 15 s (36 atoms, 18 k-points) to 47 s (60 atoms, 9 k-points) on 16 vCPUs (Intel Xeon), summing to 2.1 min.", "r²SCAN single point with band energies, 3 runs (cell with vacuum): from 46 s (60 atoms, 9 k-points, bands at 20 k-points) to 96 s (108 atoms, 6 k-points, bands at 17 k-points) on 16 vCPUs (Intel Xeon), summing to 3.4 min.", "r²SCAN single point with band energies, 2 runs (12 atoms, bands at 1 k-point): 11 s (36 k-points) and 13 s (48 k-points) on 4 vCPUs (Intel Xeon).", "HSE06 single point with band energies (12 atoms, 36 k-points, bands at 5 k-points): 13 s on 16 vCPUs (AMD EPYC).", "HSE06 single point, 3 runs (cell with vacuum): from 43 s (24 atoms, 8 k-points) to 75 s (72 atoms, 2 k-points) on 16 vCPUs, summing to 3.0 min.", "Together these used 5.6 vCPU-hours.", "These runs were for 3 cuts of its faces together."]}}